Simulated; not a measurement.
{"material": "anatase TiO₂ with 1 Mg for Ti and 1 O vacancy in 8 formula units, in the lowest arrangement found, stress-free", "wanted": "its permittivity, soft modes and gap, as a capacitor's dielectric", "series": ["anatase TiO₂ with n times 1 Mg for Ti and 1 O vacancy, in the lowest arrangement found, stress-free: the share changes", "anatase TiO₂ with 1 M for Ti and 1 O vacancy in 8 formula units, in the lowest arrangement found, stress-free: M changes", "anatase TiO₂ with 1 Mg for Ti in 8 formula units, made neutral, in the lowest arrangement found, stress-free: what makes it neutral changes"], "method": "Plane-wave PAW DFT in VASP 6.6.1 (a patched build, r10), at 0 K and without spin, in a neutral periodic cell, Ti₇MgO₁₅. It has a cutoff of 600 eV, mostly the GW potentials, a correction for Pulay stress, and 8 k-points, moved a quarter of a step off Γ. The learned potential PET-MAD relaxed all 5 distinct arrangements of the added and missing atoms. It then searched for distortions from 184 shaken starts, and PBEsol relaxed its lowest 2 minima and went on from the lowest. The arrangements had two searches, of which the second and longer favoured symmetric ones, and replaced the first only if PBEsol put it 3 meV per formula unit lower. Each functional relaxed the atoms and the lattice itself, and went on downhill wherever a vibration at Γ was unstable, alone or with a strain, whose stiffness was taken from the learned potential. So only distortions with this cell's period were tried. Force constants are by central differences: along all 66 directions in PBEsol, and along the soft and polar ones (17 in r²SCAN+rVV10 and 21 in the LDA) in the others, with PBEsol's between the rest. Optical permittivities and Born charges are by perturbation theory, which VASP doesn't have for meta-GGAs. So each permittivity that is labelled r²SCAN+rVV10 has that functional's structure and forces, but PBEsol's optical part and Born charges on that structure. For fields of 1 MV/cm, the atoms are relaxed at fixed strain under the field's forces on their zero-field Born charges, with the symmetry that the field leaves. Gaps are on a finer mesh through Γ. A hybrid's is for the r²SCAN+rVV10 structure, as PBEsol's gap there plus the hybrid's change from it on a coarse mesh. The dielectric-dependent hybrid is PBE0 with its share of exact exchange set to 1 over PBEsol's mean optical permittivity there.", "definitions": "Permittivities are relative and at fixed strain, for one domain with classical ions at 0 K, and have no part from moving walls, hopping defects or carriers. a, b and c are the conventional axes of the ideal anatase structure, as this cell deforms them. Where it shears them, values along a, b and c are along the three perpendicular directions that lie nearest to them. A mean is a third of the trace. A numerical range is for every force constant being 0.1 eV/Å² stiffer or softer, and a permittivity is given as over a value where a direction that carries a dipole is too flat to resolve. The permittivity between two fields is the change in electric displacement over the change in field, each applied to the relaxed cell. An axis's soft mode is the lowest transverse vibration that gives at least a tenth of the ions' permittivity along it, or else the one that gives most. Where several give about a tenth, a slight change in the forces can change which that is. A negative frequency is an imaginary one. A polar distortion is one that allows a polarisation which the ions on their ideal sites wouldn't, and may be only a dopant's off-centring. Shifts are from the nearest ideal sites, less the anions' mean shift. Their polarisation has no part from the electrons, and includes that of the atoms that move around a dopant or vacancy, which isn't ferroelectricity. Space groups hold within 0.012 Å, and coordinations are Hoppe's effective ones. A cell's framework is the bonds of the cations on Ti's sites, up to 1.3 times each one's mean length. The cell counts as its phase while it keeps most of the ideal framework's bonds, gains few others, and keeps roughly its shape, so it may be tilted, distorted, or rebuilt around a dopant.", "known_errors": ["Against measurements, where the first method is judged by marks that were set beforehand. In these checks alone, a cell with any polar distortion counts as having a 1/ε of 0, since none of the measured crystals is ferroelectric.", "1/ε of rutile, anatase, SnO₂ and GeO₂ at room temperature, in r²SCAN+rVV10, PBEsol and the LDA: 7 values are off by a mean 27%, 31% and 21%, or with signs −23%, −31% and −19% (mark 20%). That misses.", "1/ε of rutile, titanates and BaZrO₃ under 50 K, in r²SCAN+rVV10, PBEsol and the LDA: 6 values are off by a mean 32%, 49% and 31%, or with signs −27%, −49% and −2.7% (mark 20%). That misses.", "1/ε between undoped oxides or their axes, in r²SCAN+rVV10, PBEsol and the LDA: 20 changes are off by 23%, 24% and 26% of their mean size (mark 50%); the sign is right in 20, 20 and 20 of 20 (mark 80%). That passes. Scored again afterwards, with each polar cell's own permittivity: 20 changes are off by 24%, 26% and 26% of their mean size; the sign is right in 20, 19 and 20 of 20.", "1/ε with doping or alloying, in rutile, perovskites and MgO, where Al in rutile has only a sign, in r²SCAN+rVV10, PBEsol and the LDA: 7 changes are off by 132%, 122% and 136% of their mean size (mark 50%); the sign is right in 8, 5 and 7 of 10 (mark 80%). That misses. Scored again afterwards, with each polar cell's own permittivity: 7 changes are off by 62%, 72% and 63% of their mean size; the sign is right in 8, 6 and 7 of 10.", "SrTiO₃'s permittivity between ±1 MV/cm at room temperature, from a fit that is probably extrapolated, and which of two directions in rutile a field lowers more, in r²SCAN+rVV10, PBEsol and the LDA: 1 value is off by 39%, 54% and 17%, or with signs 39%, 54% and 17% (mark 30%); the sign is right in 1, 1 and 1 of 1 (mark 100%). That misses.", "Undoped oxides' soft modes at room temperature, in r²SCAN+rVV10, PBEsol and the LDA: 11 values are off by a mean 17%, 27% and 15%, or with signs −14%, −27% and −9% (mark 15%). That misses.", "Undoped oxides' lattice constants at room temperature, in r²SCAN+rVV10, PBEsol and the LDA: 12 values are off by a mean 0.2%, 0.3% and 1.2%, or with signs −0.2%, −0.3% and −1.2% (mark 0.5%). That passes.", "Undoped oxides' optical permittivity, which for the first method is PBEsol's on its structure, in r²SCAN+rVV10, PBEsol and the LDA: 7 values are off by a mean 15%, 16% and 15%, or with signs 15%, 16% and 15% (mark 10%). That misses.", "Undoped oxides' gaps, mostly optical ones, in HSE06, the dielectric-dependent hybrid, r²SCAN+rVV10, PBEsol and the LDA: 18 values are off by a mean 8%, 6%, 29%, 42% and 40%, or with signs −2.6%, 3.0%, −29%, −42% and −40% (mark 10%); 11 changes are off by 38%, 20%, 38%, 48% and 43% of their mean size (mark 50%); the sign is right in 10, 11, 10, 9 and 10 of 11 (mark 80%). That passes.", "A ferroelectric cell's permittivity is that of one frozen domain. So a dopant or strain that makes it more polar can lower it here, and yet raise it at room temperature, by bringing the Curie point nearer. No such permittivity has a check against measurements.", "A finer k-mesh moved a soft mode's force constant by up to 0.1 eV/Å² in rutile, anatase and SrTiO₃, which is about 3% of a permittivity of 100, and 30% of one of 1,000. Equivalent axes can differ by as much. Four cases were repeated whole on finer meshes, which moved their gaps by under 1%.", "In the first 63 repeats in Quantum ESPRESSO, with other potentials, PBEsol's 1/ε differed by a median 3%. Soft crystals differed more: KTaO₃'s permittivity was about 330 here and 2,500 there, and BaO's 109 and 75.", "A doped cell is one arrangement, and not an average over them. So the arrangement, and the cell's shape, can decide the sign of a change, and of a trend with the share.", "The learned potential slightly favours polar forms. Of the first 135 cells that were searched again from another seed, two ended lower, by 1 and 4 meV per formula unit. "], "doubts": ["Some of these results are doubtful; see the notes after them."], "static_permittivity_along_a_b_c": {"PBEsol": [46.4, 44.4, 21.7]}, "mean_static_permittivity": {"PBEsol": 37.5}, "principal_static_permittivities": {"PBEsol": [19.9, 44.4, 48.2]}, "optical_permittivity_along_a_b_c": {"PBEsol": [5.21, 5.9, 5.47]}, "along a (the most polarisable axis in PBEsol)": {"static_permittivity's_numerical_range": {"PBEsol": [43.9, 51.2]}, "permittivity_between_fields_of_±1_MV_per_cm": {"PBEsol": 102}, "energy_stored_in_each_field_J_per_cm3": {"PBEsol": [1.77, 1.48]}}, "soft_mode_along_a_b_c_per_cm": {"PBEsol": [50, 175, 342]}, "its_share_of_the_ions'_permittivity": {"PBEsol": [0.17, 0.22, 0.28]}, "the_cell's_lowest_and_highest_optical_vibration_per_cm": {"PBEsol": [50, 910]}, "gap_eV": {"PBEsol": 2.44, "HSE06": 3.99, "dielectric-dependent hybrid": 4.09}, "dielectric-dependent_hybrid's_share_of_exact_exchange": 0.18, "space_group": {"r²SCAN+rVV10": "Cm, with a polar distortion", "PBEsol": "Cm, with a polar distortion", "LDA": "Cm, with a polar distortion"}, "a_b_c_A": {"PBEsol": [3.878, 3.729, 9.826]}, "angles_deg": {"PBEsol": [90.0, 88.4, 90.0]}, "volume_per_formula_unit_A3": {"PBEsol": 35.51}, "changes": {"from": "anatase TiO₂, stress-free", "1000 over the mean static permittivity": {"PBEsol": 7.4, "methods_agree_on_the_sign": "yes"}, "the permittivity between fields of ±1 MV/cm along the most polarisable axis": {"PBEsol": 39.4, "methods_agree_on_the_sign": "yes"}, "the gap, in eV": {"PBEsol": 0.3, "HSE06": 0.3, "dielectric-dependent hybrid": 0.59, "methods_agree_on_the_sign": "yes"}}, "notes_on_the_results": {"doubts": ["From some starts the learned potential relaxed the anatase cell into another structure, which it put about 33 meV per formula unit lower, so that cell is probably only metastable.", "In r²SCAN+rVV10 and PBEsol a field of 1 MV/cm seems to switch the cell to another polarisation or form, which may even lie slightly lower, so the permittivity between the fields includes that jump, and may not be reversible.", "In r²SCAN+rVV10, PBEsol and the LDA the cell is polar, so its permittivity may be a frozen ferroelectric's, and far from that at room temperature."]}, "run_times": ["a search with the learned potential PET-MAD (23 atoms): 147 s on 16 vCPUs (Intel Xeon).", "a search with the learned potential PET-MAD (23 atoms): 199 s on 32 vCPUs (AMD EPYC).", "PBEsol relaxation in VASP, 3 runs (23 atoms): 142 to 210 s each on 16 vCPUs (AMD EPYC, Intel Xeon).", "PBEsol forces on displaced atoms in VASP, 3 runs (23 atoms): 868 to 1,639 s each on 16 vCPUs (AMD EPYC, Intel Xeon).", "r²SCAN+rVV10 relaxation in VASP (23 atoms): 904 s on 16 vCPUs (Intel Xeon).", "PBEsol permittivity and Born charges by perturbation theory in VASP, 2 runs (23 atoms): 583 to 604 s each on 16 vCPUs (AMD EPYC).", "r²SCAN+rVV10 forces on displaced atoms in VASP, 4 runs (23 atoms): 592 to 841 s each on 16 vCPUs (Intel Xeon).", "r²SCAN+rVV10 relaxation under constant forces in VASP, 3 runs (23 atoms): 712 to 1,313 s each on 16 vCPUs (AMD EPYC).", "r²SCAN+rVV10 levels on a fine mesh in VASP (23 atoms): 437 s on 16 vCPUs (AMD EPYC).", "PBEsol relaxation under constant forces in VASP, 2 runs (23 atoms): 122 to 414 s each on 16 vCPUs (AMD EPYC, Intel Xeon).", "PBEsol levels on a fine mesh in VASP, 2 runs (23 atoms): 170 to 239 s each on 16 vCPUs (Intel Xeon).", "LDA relaxation in VASP (23 atoms): 232 s on 16 vCPUs (Intel Xeon).", "LDA forces on displaced atoms in VASP, 3 runs (23 atoms): 91 to 923 s each on 16 vCPUs (AMD EPYC).", "LDA permittivity and Born charges by perturbation theory in VASP (23 atoms): 587 s on 16 vCPUs (AMD EPYC).", "LDA relaxation under constant forces in VASP, 2 runs (23 atoms): 194 to 239 s each on 16 vCPUs (AMD EPYC).", "LDA levels on a fine mesh in VASP (23 atoms): 328 s on 16 vCPUs (AMD EPYC).", "HSE06 single point in VASP (23 atoms): 617 s on 32 vCPUs (AMD EPYC).", "dielectric-dependent hybrid single point in VASP (23 atoms): 599 s on 32 vCPUs (AMD EPYC).", "a relaxation with the learned potential PET-MAD (23 atoms): 60 s on 8 vCPUs (AMD EPYC)."]}